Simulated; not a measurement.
{"formula": "ThPd6Hg", "space_group": "P4/mmm", "property": "electric field gradients and quadrupole couplings", "method": {"name": "r²SCAN", "program": "dft", "known_error": "In our tests on 74 crystals, 83 quadrupole couplings of various elements lay typically 10% from the measured ones, and within 25% four times in five, though small ones can be far off."}, "notes": ["Spin–orbit coupling is left out, which can move the gradients at and beside Th and Hg. In our tests it moved some heavy elements' by next to nothing, and Bi's in Bi₂Se₃ by over half."], "caution": "Some of these results are doubtful; see the notes after them.", "values": {"sites": null}, "structure": {"cell": {"a": 4.144, "c": 8.068}, "sites": [["Th", "1a", 0, 0, 0], ["Pd", "1c", 0.5, 0.5, 0], ["Pd", "1d", 0.5, 0.5, 0.5], ["Pd", "4i", 0, 0.5, 0.2543], ["Hg", "1b", 0, 0, 0.5]], "relaxed_in": "r²SCAN", "starting_structure": "a calculated one from the Alexandria database"}, "ground_state": {"method": "r²SCAN", "program": "dft", "energy_above_hull_meV_per_atom": 0, "magnetic_order": "none"}, "notes_on_the_results": {"notes": ["The gradients are for atoms at rest. Vzz is the tensor's principal value of largest size, in 10²¹ V/m², and η its asymmetry. C_Q is the size of eQVzz/h, for ²⁰¹Hg, which has spin 3/2 and Q = +387 mb (Stone, IAEA, INDC(NDS)-0833, 2021). A site's number counts its element's sites in the structure's order. None is given as a value, since a gradient at Hg didn't settle.", "The gradient at Hg didn't settle, since its Vzz of about +0.22 changes by 0.09 on a coarser mesh of k-points.", "Vzz at other sites: Th −0.79, Pd1 −16.5, Pd2 −3.70, Pd3 −8.91. Vzz at Th is unsure, since it changes much with the k-points.", "At another element's site that isn't called unsure, a coarser mesh of k-points may change the gradient by up to a quarter, or by 0.04 × 10²¹ V/m² where it is small."]}, "run_times": {"this_property": ["r²SCAN single point with electric field gradients (8 atoms, 2,744 k-points, 800 eV cutoff): 53 s on 16 vCPUs (Intel Xeon).", "r²SCAN single point with electric field gradients (8 atoms, 1,352 k-points, 800 eV cutoff): 1.8 min on 4 vCPUs (Intel Xeon).", "Together these used 21 vCPU-minutes."]}}